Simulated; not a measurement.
{"formula": "Ca4GeP", "space_group": "P4/mmm", "property": "plasma frequency and Fermi velocity", "method": {"name": "r²SCAN", "program": "The DFT code and BoltzTraP2 26.3.1", "known_error": "In our tests on 28 metals, its plasma frequencies missed the measured ones by 13% in the median and were mostly too high, most of all in the magnets Fe and FeSn, at 1.7 and 2.6 times the measured."}, "notes": ["BoltzTraP2 interpolated the bands from 117 irreducible k-points. The sums over the Fermi surface are at 300 K, without spin–orbit coupling. The plasma frequency is Drude's, unscreened. All electrons are taken to have one mean free path λ, which isn't calculated. Correlations that make electrons heavier are left out.", "These are the figures of the magnetic order that is given, and can change much with that order."], "values": {"plasma_frequency_eV": 2.03, "rms_fermi_velocity_1e5_m_per_s": 3.34, "resistivity_times_mean_free_path_1e-16_ohm_m2": 43.9, "lowest_plasma_frequency_eV": 1.65, "highest_plasma_frequency_eV": 2.64, "resistivity_times_mean_free_path_along_best_axis_1e-16_ohm_m2": 27.7, "resistivity_times_mean_free_path_along_worst_axis_1e-16_ohm_m2": 61.9}, "structure": {"cell": {"a": 4.947, "c": 6.976}, "sites": [["Ca", "4i", 0, 0.5, 0.2527], ["Ge", "1a", 0, 0, 0], ["P", "1d", 0.5, 0.5, 0.5]], "relaxed_in": "r²SCAN", "starting_structure": "a calculated one from the Alexandria database"}, "ground_state": {"method": "r²SCAN", "program": "dft", "energy_above_hull_meV_per_atom": null, "magnetic_order": "antiferromagnetic", "kind_of_order_is_decided_in_this_method": false}, "notes_on_the_results": {"notes": ["The plasma frequency is 1.65 eV in the ab plane and 2.64 along c, with a root mean square of 2.03. On their own k-mesh, these sums have 0.40 states per eV and atom at the Fermi level.", "The resistivity times λ is 61.9 × 10⁻¹⁶ Ω m² in the ab plane and 27.7 along c, with a harmonic mean of 43.9.", "The remaining notes are on the crystal's structure and ground state.", "The magnetic order is undecided, since the lowest states are too close to rank with confidence. The spin density's absolute value adds up to 0.39 μB per formula unit, and the moments within atomic spheres, without their signs, to 0.05. Before it's relaxed, this state lies 1.5 meV per atom below the one without spin, and 1.0 on a finer k-mesh. Another pattern of the spins is too close in energy to rank, so the pattern is in doubt, and with it the bands near the Fermi level. DFT often gives a metal weak moments that the real one lacks, so this one's may not be real.", "The lowest ferromagnetic state lies 0.8 meV per atom above this one, with the full k-points and before either is relaxed.", "The energy above the hull has no value, since the competing phases weren't searched for spins that no one atom holds, which could lower them too. The crystal's state without spin lies at least 23 meV per atom above the hull, by our list of measured and predicted phases in the same method, and perhaps much more."]}, "run_times": {"this_property": ["r²SCAN single point with band energies, 2 runs (12 atoms, 256 k-points, spin-polarised): 76 s (bands at 117 k-points) and 2.4 min (bands at 48 k-points) on 4 vCPUs (Intel Xeon).", "r²SCAN single point with band energies (12 atoms, 256 k-points, bands at 320 k-points, spin-polarised): 87 s on 16 vCPUs (Intel Xeon).", "BoltzTraP2, band interpolation and Boltzmann transport, 2 runs (12 atoms, 8 bands): 5 s (48 irreducible k-points) and 5 s (117 irreducible k-points) on 4 vCPUs (Intel Xeon).", "Together these used 38 vCPU-minutes."]}}